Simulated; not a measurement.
{"formula": "TiAu", "space_group": "P4/nmm", "property": "plasma frequency and Fermi velocity", "method": {"name": "r²SCAN", "program": "The DFT code and BoltzTraP2 26.3.1", "known_error": "In our tests on 28 metals, its plasma frequencies missed the measured ones by 13% in the median and were mostly too high, most of all in the magnets Fe and FeSn, at 1.7 and 2.6 times the measured."}, "notes": ["BoltzTraP2 interpolated the bands from 288 irreducible k-points. The sums over the Fermi surface are at 300 K, without spin–orbit coupling. The plasma frequency is Drude's, unscreened. All electrons are taken to have one mean free path λ, which isn't calculated. Correlations that make electrons heavier are left out.", "The remaining notes are on the crystal's structure and ground state.", "A real form can lie above another if it is made at high pressure or temperature. DFT can also misrank two forms, as r²SCAN puts rutile above anatase, and hcp Co above bcc."], "caution": "The crystal's structure or ground state is in some doubt; see the notes after the results.", "values": {"plasma_frequency_eV": 4.07, "rms_fermi_velocity_1e5_m_per_s": 4.6, "resistivity_times_mean_free_path_1e-16_ohm_m2": 14.0, "lowest_plasma_frequency_eV": 3.04, "highest_plasma_frequency_eV": 4.5, "resistivity_times_mean_free_path_along_best_axis_1e-16_ohm_m2": 11.4, "resistivity_times_mean_free_path_along_worst_axis_1e-16_ohm_m2": 26.5}, "structure": {"origin_choice": 2, "cell": {"a": 3.326, "c": 6.085}, "sites": [["Ti", "2c", 0.25, 0.25, 0.136], ["Au", "2c", 0.25, 0.25, 0.6395]], "relaxed_in": "r²SCAN", "starting_structure": "a calculated one from the Materials Project"}, "ground_state": {"method": "r²SCAN", "program": "dft", "energy_above_hull_meV_per_atom": 6, "magnetic_order": "none"}, "notes_on_the_results": {"notes": ["The plasma frequency is 4.50 eV in the ab plane and 3.04 along c, with a root mean square of 4.07.", "The resistivity times λ is 11.4 × 10⁻¹⁶ Ω m² in the ab plane and 26.5 along c, with a harmonic mean of 14.0.", "The remaining notes are on the crystal's structure and ground state.", "The crystal lies 6 meV per atom above another structure of this formula, one from the Materials Project in space group Pmma."]}, "run_times": {"this_property": ["r²SCAN single point with band energies, 3 runs (4 atoms, 648 k-points): from 9 s (bands at 320 k-points) to 17 s (bands at 288 k-points) on 4 vCPUs (AMD EPYC), summing to 39 s.", "BoltzTraP2, band interpolation and Boltzmann transport, 2 runs (4 atoms, 2 bands): 3 s (108 irreducible k-points) and 3 s (288 irreducible k-points) on 4 vCPUs (AMD EPYC).", "Together these used 3.0 vCPU-minutes."]}}